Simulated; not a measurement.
{"formula": "RhPtAu2", "space_group": "P4mm", "property": "orbital make-up of the electronic states", "method": {"name": "r²SCAN, with Löwdin's projections of the states", "program": "our DFT code", "known_error": "In our tests on 61 crystals, our DFT code and VASP agreed within 0.05 eV on a centre and 1 point on a share nine times in ten, but another choice of orbitals often changes a share by 10 to 60% of itself, and typically moves a centre by 0.1 eV, or by 0.3 for an early metal's d and 0.7 for a metal's p."}, "notes": ["Our DFT code projects the states on free atoms' orbitals, made orthogonal by Löwdin's method, and our own script averages over energy, so counts and shares are approximate.", "A shell's centre is the mean energy of the middle 80% of its filled states, over all its element's atoms, and its marks are the means around their 10% and 90% points. Its count includes its share of the bonds, so a formally empty shell has one too.", "Energies are from the Fermi level, and states are counted down to −12 eV. A shell may have gaps between its marks, so its centre is a mean and needn't be a level. Weight in a distant band can pull a mark far out, and the centre too.", "Densities of states are of both spins, and are converged to about 5%, except beside narrow peaks and in dips. Those at the Fermi level are averaged over about 0.1 eV, so beside a steep edge they take in its tail.", "The rest of the states lies in shells that aren't named, such as most elements' outer s, or in no orbital, as between the atoms. Most metals' empty p shells aren't projected on, so their neighbours' counts and shares take in part of that weight.", "These states are calculated without spin–orbit coupling, which would split Au 5d and Pt 5d.", "The remaining notes are on the crystal's structure and ground state.", "The magnetic orders were compared without spin–orbit coupling, which is strong on Rh, and can change which is lowest.", "r²SCAN can give a metal moments that are too large, or that the real one lacks, and can choose the wrong order."], "structure": {"cell": {"a": 2.815, "c": 8.118}, "sites": [["Rh", "1a", 0, 0, 0], ["Pt", "1b", 0.5, 0.5, 0.2242], ["Au", "1a", 0, 0, 0.4824], ["Au", "1b", 0.5, 0.5, 0.7508]], "relaxed_in": "r²SCAN", "starting_structure": "a calculated one from the Alexandria database"}, "values": {"filled_shells": {"Rh 4d": {"electrons_per_atom": 8.2, "centre_eV": -2.53, "lower_mark_eV": -5.4, "upper_mark_eV": -0.4}, "Pt 5d": {"electrons_per_atom": 9.0, "centre_eV": -3.26, "lower_mark_eV": -5.8, "upper_mark_eV": -0.8}, "Au 5d": {"electrons_per_atom": 9.7, "centre_eV": -4.25, "lower_mark_eV": -6.3, "upper_mark_eV": -2.0}}, "states_at_the_fermi_level_per_eV_per_atom": 0.62, "mean_states_per_eV_per_atom_in_ranges_from_the_fermi_level": {"−1.5 to 0 eV": 1.06, "−0.3 to 0 eV": 0.76, "0 to 0.3 eV": 0.57, "0 to 1.5 eV": 0.49}, "shares_at_the_fermi_level_percent": {"Rh 4d": 51, "Pt 5d": 25, "Au 5d": 10, "the rest": 14}, "states_at_the_fermi_level_per_eV_per_atom_of_its_element": {"Rh 4d": 1.25, "Pt 5d": 0.62, "Au 5d": 0.12}}, "ground_state": {"method": "r²SCAN", "program": "our DFT code", "energy_above_hull_meV_per_atom": 64, "magnetic_order": "antiferromagnetic"}, "notes_on_the_results": {"notes": ["Within 1.5 eV of the Fermi level the density of states, per eV and atom and averaged over about 0.1 eV, is highest (1.34) at −0.45 eV. Within 1.5 eV of the Fermi level it is lowest (0.27) at +1.40 eV."]}, "run_times": {"this_property": ["Our DFT code, r²SCAN single point with density of states, 2 runs (8 atoms, 2,116-point k-mesh for the density of states, spin-polarised): 56 s (1,444 k-points) and 69 s (507 k-points) on 16 vCPUs."]}}